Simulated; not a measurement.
{"formula": "SrIn4Sn", "space_group": "P6/mmm", "property": "electric field gradients and quadrupole couplings", "method": {"name": "r²SCAN", "program": "dft", "known_error": "In our tests on 74 crystals, 83 quadrupole couplings of various elements lay typically 10% from the measured ones, and within 25% four times in five, though small ones can be far off."}, "notes": ["The gradients are for atoms at rest. Vzz is the tensor's principal value of largest size. A coupling is the size of eQVzz/h, for the isotope's tabulated quadrupole moment Q (Stone, IAEA, INDC(NDS)-0833, 2021).", "Spin–orbit coupling is left out, which can move the gradients at and beside In and Sn. In our tests it moved some heavy elements' by next to nothing, and Bi's in Bi₂Se₃ by over half.", "The remaining notes are on the crystal's structure and ground state.", "r²SCAN puts grey tin, the reference for Sn, about 0.1 eV per atom too far below white tin, the metal (against the real difference in Mehl et al., arXiv:2010.07168). So a metal's formation energy can be about 0.1 eV too high for each Sn atom, as our fit to measured intermetallics also finds, with a wide scatter. That changes its energy above the hull only where elemental Sn is a competing phase."], "caution": "Some of these results are doubtful; see the notes after them.", "values": {"sites": {"Sr": {"Vzz_1e21_V_per_m2": -1.26, "asymmetry": 0.0, "isotope": "87Sr", "quadrupole_coupling_size_MHz": 9.32, "highest_NQR_line_MHz": 1.55}, "In": {"Vzz_1e21_V_per_m2": 3.22, "asymmetry": 0.0, "Vzz_axis": "along c (towards a neighbouring In)", "isotope": "115In", "quadrupole_coupling_size_MHz": 60.2, "highest_NQR_line_MHz": 10.0}, "Sn": {"Vzz_1e21_V_per_m2": -11.3, "asymmetry": 0.0}}}, "structure": {"cell": {"a": 5.211, "c": 7.099}, "sites": [["Sr", "1a", 0, 0, 0], ["In", "4h", "1/3", "2/3", 0.2741], ["Sn", "1b", 0, 0, 0.5]], "relaxed_in": "r²SCAN", "starting_structure": "a calculated one from the Alexandria database"}, "ground_state": {"method": "r²SCAN", "program": "dft", "energy_above_hull_meV_per_atom": 63, "magnetic_order": "none"}, "notes_on_the_results": {"notes": ["By Löwdin's projections, In's p orbital along the axis of Vzz holds 0.62 electrons, and the two across it 0.65 each on average. These counts move charge from anions to cations, so they compare only between sites with like neighbours, and to about 0.03 electron. In our tests an imbalance of under 0.2 electron followed the gradient poorly.", "At Sr and Sn, a coarser mesh of k-points may change the gradient by up to a quarter, or by 0.04 × 10²¹ V/m² where it is small."]}, "run_times": {"this_property": ["r²SCAN single point with electric field gradients (6 atoms, 3,072 k-points): 9 s on 16 vCPUs (AMD EPYC).", "r²SCAN single point with electric field gradients (6 atoms, 1,296 k-points): 12 s on 4 vCPUs (AMD EPYC).", "r²SCAN single point (6 atoms, 700 k-points): 12 s on 4 vCPUs (AMD EPYC).", "Together these used 4.0 vCPU-minutes."]}}